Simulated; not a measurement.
{"material": "amorphous SiO₂/largely crystalline HfO₂ with an oxide layer of 50% Sr and 50% Ti", "family": "dipole layers between amorphous silica and largely crystalline hafnia", "design": {"dopant": "Sr", "codopant": "Ti", "share": 50}, "added_cations_1e14_per_cm2": {"Sr": 3.63, "Ti": 3.63}, "method": "Learned potentials made this structure. NEP89 quenched the two films, and PET-MAD relaxed them, and then, with every mass set to 25 u, melted the middle of the stack at 5000 K, held it at 3200 K for 4.5 ps, cooled it to 1400 K in 9 ps and then to 100 K, and relaxed it. r²SCAN at 500 eV (PAW, Γ point, dipole correction) then relaxed it for up to 12 steps, towards 0.12 eV/Å. Atoms tagged 0 stayed where the potentials put them, and those tagged 2 moved as one body. The undoped stacks' and crystalline oxides' values were calculated beforehand in the DFT code, with the same PAW files. A threshold shift is the vacuum step of a blank, which is the same stack with a layer of HfO₂, less this stack's.", "check_against_measurements": "This method missed its check: for six elements, differences between mean shifts were 0.32 V off, where 0.25 was allowed and predicting no change gives 0.44. That supports a large change's direction, and not its size. The other quantities are unchecked. Measured with Sr alone, in other stacks: the most negative of five caps of unknown dose (Kirsch et al., Applied Physics Letters, 2008), whose shifts were 0.25 to 0.6 V in size (Sivasubramani et al., VLSI Symposium 2007). Measured with Ti alone, in other stacks: about +0.25 V for 1 nm of its oxide (Maeng et al., Applied Physics Letters 96, 082905, 2010).", "limits": "There is no silicon channel, gate metal or fixed charge, and the layer was put at the interface by hand. The potentials have no explicit long-range electrostatics. PET-MAD's energies favour large dipoles more than r²SCAN's do, so it probably exaggerates differences between layers. The slab's free faces can set its gap. The melt's height is fixed by an assumed volume for each oxide, which the added thickness mostly repeats.", "note": "This is one small glass. Its step scatters from glass to glass by 0.6 to 1.2 V, depending on the layer, so only the mean of many is a prediction. A state's shares are as the DFT code divides it among the atoms, and another division would give other shares.", "zero_of_the_shifts": "The blank only adds HfO₂ to HfO₂, which should shift nothing, yet its vacuum step lies 0.26 ± 0.05 V from that of the stack with no layer, for an unknown cause. So the zero of these shifts is unsure by about that much, and those from the blank were mostly more negative than the measured ones.", "threshold_shift_of_all_cells_V": {"mean": -0.597, "standard_error": 0.075, "cells": 128, "mean_from_the_stack_with_no_layer": -0.332}, "r2SCAN": {"vacuum_step_hafnia_less_silica_eV": -0.679, "slab_gap_eV": 2.643, "highest_filled_state_shares": {"O": 0.94, "Si": 0.0, "Hf": 0.06, "Sr": 0.0, "Ti": 0.0}, "lowest_empty_state_shares": {"O": 0.2, "Si": 0.01, "Hf": 0.03, "Sr": 0.01, "Ti": 0.76}, "threshold_shift_V": -0.996, "largest_force_left_eV_per_angstrom": 0.09, "dopants": {"Sr": {"effective_coordination_number": 5.26, "oxygen_bond_angstrom": 2.555, "share_of_its_oxygens_on_Si": 0.75, "share_of_its_oxygens_on_Hf": 0.31}, "Ti": {"effective_coordination_number": 4.16, "oxygen_bond_angstrom": 1.859, "share_of_its_oxygens_on_Si": 0.53, "share_of_its_oxygens_on_Hf": 0.41}}, "Si_O_Si_bridges": 39, "oxygens_on_one_Si": 18, "O_O_bonds": 0}, "structure_from_the_learned_potentials": {"cell_angstrom": [10.5, 10.5, 29.0], "elements": "O O O Si O O O Si Si Si O O O O Si O O O O O O O O O O Si Si O O O Si Si O Si O O Si O O O Si Si Si O Si O O Si O O O O O O O O Si O Si O O Si Si O Si O Si Si O Si O O O Hf O O Hf O O Hf O O O Hf O O Hf Hf Hf O O Hf Hf O O O Hf Hf O O O O O O O Hf O Hf Hf Hf O O O O O O O Hf O O Hf O O Hf O Hf O O O Hf Hf O Hf O O O O O O O O Hf Hf O O Sr O O O O Ti O Sr O O O Sr O O Ti O Sr Ti Ti", "tags": "10011101101011011000001010011010111000100000101001110010001011000011011122122111111212222111221121222212211112121222111122112111111121211222212111111111111111111111", "positions_angstrom": [[5.67, 1.858, 11.446], [8.244, 7.063, 5.044], [1.873, 1.411, 6.863], [3.513, 6.726, 11.185], [0.336, 6.914, 13.111], [2.552, 6.197, 9.972], [1.326, 9.439, 7.132], [6.757, 6.262, 10.79], [0.19, 3.084, 9.222], [7.905, 9.722, 8.339], [3.83, 3.443, 10.632], [9.821, 8.393, 6.322], [4.352, 8.385, 17.598], [3.292, 0.653, 11.541], [4.308, 3.884, 6.252], [8.575, 1.668, 11.673], [0.077, 2.72, 13.167], [9.495, 9.501, 8.669], [7.973, 9.884, 5.129], [5.726, 4.216, 5.529], [7.394, 2.097, 5.396], [3.8, 10.243, 7.357], [1.949, 0.664, 18.153], [7.485, 3.846, 7.446], [7.346, 5.739, 9.337], [7.238, 3.66, 5.833], [0.405, 1.994, 6.612], [0.275, 2.252, 10.577], [5.078, 6.38, 10.829], [1.698, 5.361, 7.599], [3.161, 0.909, 17.05], [2.68, 9.256, 7.98], [1.784, 3.471, 8.999], [3.421, 9.701, 10.8], [0.226, 0.227, 12.375], [7.784, 0.582, 7.458], [1.443, 4.853, 6.069], [3.001, 4.612, 5.558], [6.885, 10.023, 12.287], [8.394, 4.509, 5.054], [8.338, 4.94, 8.303], [3.43, 1.327, 7.253], [1.965, 6.646, 8.538], [0.536, 7.417, 8.595], [6.488, 9.326, 10.896], [4.382, 4.26, 7.856], [9.564, 4.284, 9.241], [0.031, 8.687, 7.725], [7.431, 8.528, 7.301], [2.444, 9.713, 9.519], [7.287, 5.486, 12.062], [6.733, 7.504, 18.066], [0.649, 3.451, 5.976], [0.347, 5.81, 5.265], [7.234, 10.093, 9.711], [4.195, 2.248, 6.165], [9.213, 5.822, 5.58], [9.158, 5.789, 7.207], [4.078, 2.148, 11.664], [9.852, 1.128, 5.732], [10.375, 9.063, 15.873], [10.205, 1.701, 11.993], [8.248, 0.815, 5.905], [3.086, 7.684, 7.92], [8.273, 8.459, 5.886], [10.147, 2.132, 8.008], [7.046, 9.832, 15.05], [3.426, 3.434, 9.049], [3.798, 1.894, 8.725], [7.476, 2.403, 15.081], [4.962, 9.417, 10.432], [3.092, 8.289, 11.571], [9.079, 0.954, 21.68], [5.156, 9.79, 22.381], [9.72, 8.018, 18.015], [3.882, 2.648, 23.579], [5.355, 6.111, 22.068], [9.439, 7.776, 21.156], [8.014, 8.642, 14.464], [2.725, 4.396, 16.315], [0.415, 4.326, 17.388], [7.423, 9.613, 16.63], [9.851, 0.939, 17.636], [2.775, 7.673, 23.325], [2.814, 7.886, 14.716], [0.987, 4.324, 21.885], [5.249, 2.578, 22.038], [7.709, 0.911, 23.216], [0.318, 6.32, 21.868], [7.677, 0.809, 14.5], [2.194, 3.322, 19.155], [6.072, 9.663, 18.379], [2.535, 4.327, 23.188], [3.336, 9.628, 23.773], [8.944, 3.822, 21.521], [7.065, 6.847, 21.003], [10.417, 2.522, 22.145], [3.758, 4.302, 19.543], [5.954, 8.059, 22.87], [6.804, 5.898, 23.566], [3.741, 4.231, 21.543], [6.27, 4.296, 21.661], [6.825, 0.995, 18.745], [8.669, 9.432, 23.179], [1.081, 8.268, 22.415], [0.76, 6.417, 18.358], [10.364, 2.248, 19.94], [0.758, 2.451, 18.242], [5.245, 6.153, 17.184], [7.93, 7.532, 22.74], [7.803, 9.451, 19.547], [9.078, 2.581, 23.698], [10.314, 10.038, 19.695], [1.404, 2.657, 23.75], [1.506, 6.082, 23.629], [1.059, 0.665, 22.21], [4.638, 0.889, 17.671], [8.165, 7.434, 19.426], [2.926, 10.268, 15.924], [1.787, 8.31, 18.459], [10.166, 9.761, 21.617], [3.809, 7.701, 21.667], [6.265, 2.341, 16.084], [6.114, 2.755, 18.039], [6.093, 10.468, 23.956], [8.77, 4.569, 17.29], [4.916, 9.275, 20.012], [2.636, 5.907, 17.644], [4.456, 4.049, 17.657], [3.525, 7.921, 19.498], [8.737, 1.031, 19.37], [7.039, 2.993, 13.617], [7.841, 4.224, 23.064], [4.606, 6.229, 19.46], [6.372, 0.849, 21.652], [1.527, 6.391, 20.148], [8.706, 3.323, 15.59], [6.603, 2.663, 23.546], [9.234, 5.957, 23.076], [3.759, 0.851, 21.702], [3.96, 5.939, 23.587], [0.48, 9.696, 17.75], [2.634, 1.047, 23.349], [8.21, 2.973, 18.424], [4.289, 5.138, 15.474], [9.416, 8.761, 12.419], [5.449, 9.847, 14.814], [2.515, 2.324, 16.381], [1.521, 5.1, 14.846], [5.131, 2.884, 19.845], [1.907, 6.55, 13.829], [9.074, 6.293, 16.0], [1.947, 1.187, 13.994], [3.727, 2.649, 13.125], [9.344, 5.759, 18.932], [6.79, 4.891, 17.382], [5.198, 4.685, 13.324], [5.43, 7.334, 15.572], [7.194, 7.857, 10.92], [7.062, 1.423, 12.499], [3.145, 5.923, 12.53], [9.436, 4.795, 13.607], [8.886, 8.102, 16.135], [4.194, 8.661, 15.618]]}, "structure_after_r2SCAN": {"cell_angstrom": [10.5, 10.5, 29.0], "elements": "O O O Si O O O Si Si Si O O O O Si O O O O O O O O O O Si Si O O O Si Si O Si O O Si O O O Si Si Si O Si O O Si O O O O O O O O Si O Si O O Si Si O Si O Si Si O Si O O O Hf O O Hf O O Hf O O O Hf O O Hf Hf Hf O O Hf Hf O O O Hf Hf O O O O O O O Hf O Hf Hf Hf O O O O O O O Hf O O Hf O O Hf O Hf O O O Hf Hf O Hf O O O O O O O O Hf Hf O O Sr O O O O Ti O Sr O O O Sr O O Ti O Sr Ti Ti", "tags": "10011101101011011000001010011010111000100000101001110010001011000011011122122111111212222111221121222212211112121222111122112111111121211222212111111111111111111111", "positions_angstrom": [[5.61, 1.769, 11.392], [8.244, 7.063, 5.044], [1.873, 1.411, 6.863], [3.435, 6.699, 11.228], [0.128, 6.755, 13.059], [2.509, 6.188, 9.981], [1.326, 9.439, 7.132], [6.677, 6.195, 10.828], [0.172, 3.075, 9.237], [7.905, 9.722, 8.339], [3.82, 3.452, 10.621], [9.821, 8.393, 6.322], [3.717, 8.24, 17.625], [3.238, 0.649, 11.53], [4.308, 3.884, 6.252], [8.45, 1.757, 11.743], [-0.009, 2.719, 13.179], [9.495, 9.501, 8.669], [7.973, 9.884, 5.129], [5.726, 4.216, 5.529], [7.394, 2.097, 5.396], [3.8, 10.243, 7.357], [1.29, 0.51, 18.007], [7.485, 3.846, 7.446], [7.33, 5.692, 9.377], [7.238, 3.66, 5.833], [0.405, 1.994, 6.612], [0.189, 2.235, 10.59], [4.996, 6.36, 10.861], [1.698, 5.361, 7.599], [2.581, 0.799, 17.007], [2.68, 9.256, 7.98], [1.769, 3.456, 9.017], [3.401, 9.678, 10.82], [0.07, 0.227, 12.402], [7.784, 0.582, 7.458], [1.443, 4.853, 6.069], [3.001, 4.612, 5.558], [6.89, 9.98, 12.291], [8.394, 4.509, 5.054], [8.338, 4.94, 8.303], [3.43, 1.327, 7.253], [1.965, 6.646, 8.538], [0.536, 7.417, 8.595], [6.477, 9.266, 10.907], [4.382, 4.26, 7.856], [9.565, 4.287, 9.225], [0.031, 8.687, 7.725], [7.431, 8.528, 7.301], [2.446, 9.701, 9.519], [7.125, 5.387, 12.117], [6.062, 7.365, 18.2], [0.649, 3.451, 5.976], [0.347, 5.81, 5.265], [7.206, 10.029, 9.707], [4.195, 2.248, 6.165], [9.213, 5.822, 5.58], [9.158, 5.789, 7.207], [4.044, 2.147, 11.637], [9.852, 1.128, 5.732], [9.79, 8.871, 15.951], [10.087, 1.71, 12.007], [8.248, 0.815, 5.905], [3.086, 7.684, 7.92], [8.273, 8.459, 5.886], [10.147, 2.132, 8.008], [6.531, 9.69, 15.091], [3.414, 3.432, 9.046], [3.798, 1.894, 8.725], [7.032, 2.246, 15.19], [4.944, 9.399, 10.474], [3.048, 8.274, 11.593], [8.389, 0.813, 21.766], [4.465, 9.65, 22.466], [9.021, 7.896, 18.096], [3.191, 2.507, 23.664], [4.664, 5.97, 22.154], [8.755, 7.641, 21.25], [7.5, 8.486, 14.542], [2.12, 4.28, 16.399], [-0.208, 4.18, 17.512], [6.776, 9.438, 16.691], [9.162, 0.793, 17.754], [2.085, 7.533, 23.41], [2.349, 7.767, 14.73], [0.297, 4.183, 21.971], [4.558, 2.437, 22.124], [7.019, 0.77, 23.302], [-0.373, 6.179, 21.954], [7.247, 0.662, 14.611], [1.644, 3.045, 19.151], [5.433, 9.522, 18.474], [1.845, 4.186, 23.273], [2.646, 9.488, 23.859], [8.239, 3.658, 21.596], [6.38, 6.705, 21.089], [9.726, 2.381, 22.23], [3.117, 4.135, 19.626], [5.264, 7.918, 22.955], [6.113, 5.758, 23.651], [3.051, 4.09, 21.628], [5.579, 4.156, 21.747], [6.19, 0.852, 18.792], [7.979, 9.291, 23.264], [0.39, 8.128, 22.501], [0.111, 6.274, 18.447], [9.732, 2.128, 20.018], [0.105, 2.295, 18.315], [4.628, 6.048, 17.263], [7.24, 7.392, 22.825], [7.137, 9.319, 19.665], [8.387, 2.44, 23.783], [9.664, 9.906, 19.791], [0.714, 2.516, 23.836], [0.815, 5.942, 23.715], [0.369, 0.524, 22.295], [4.016, 0.806, 17.728], [7.501, 7.306, 19.535], [2.533, 10.195, 15.836], [1.112, 8.173, 18.541], [9.476, 9.62, 21.702], [3.118, 7.56, 21.752], [5.748, 2.227, 16.107], [5.456, 2.599, 18.078], [5.402, 10.327, 24.041], [8.135, 4.422, 17.413], [4.236, 9.134, 20.07], [1.972, 5.765, 17.758], [3.846, 3.962, 17.723], [2.866, 7.77, 19.558], [8.069, 0.925, 19.488], [6.764, 2.884, 13.703], [7.151, 4.084, 23.149], [3.934, 6.084, 19.546], [5.682, 0.709, 21.737], [0.847, 6.239, 20.235], [8.262, 3.124, 15.762], [5.912, 2.523, 23.632], [8.543, 5.816, 23.161], [3.068, 0.711, 21.788], [3.27, 5.798, 23.673], [-0.208, 9.556, 17.848], [1.944, 0.906, 23.434], [7.526, 2.858, 18.548], [3.645, 5.097, 15.534], [9.286, 8.768, 12.822], [4.969, 9.692, 14.709], [2.024, 2.219, 16.32], [0.999, 4.972, 14.877], [4.507, 2.758, 19.908], [1.638, 6.334, 13.834], [8.51, 6.124, 16.08], [1.899, 1.198, 13.888], [3.701, 2.657, 13.095], [8.685, 5.634, 19.022], [6.175, 4.775, 17.364], [5.01, 4.732, 13.554], [4.953, 7.211, 15.649], [7.135, 7.784, 10.97], [6.934, 1.378, 12.526], [3.009, 5.889, 12.559], [9.154, 4.647, 13.72], [8.283, 7.917, 16.229], [3.712, 8.548, 15.624]]}, "run_times": ["melt and quench of 2 cells with the learned potential PET-MAD, 64 runs (164 atoms): 2,207 to 5,026 s each on 4 vCPUs (AMD EPYC, Intel Xeon).", "r²SCAN relaxation, 128 runs (164 atoms): 118 to 1,129 s each on 16 vCPUs (AMD EPYC, Intel Xeon).", "HSE06 single point, 4 runs (164 atoms): 443 to 894 s each on 16 vCPUs (AMD EPYC, Intel Xeon)."]}